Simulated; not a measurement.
{"formula": "Rb3Er(PO4)2", "space_group": "P-3m1", "property": "band gap under pressure", "method": {"name": "r²SCAN, from cells of slightly less and more volume with the shape and atoms relaxed, at 0 K", "program": "our DFT code", "known_error": "In our tests of r²SCAN on nine mostly stiff crystals without moments, the gap's dE/d ln V was on average 1.0 eV from the measured one and its dE/dP 7 meV per GPa, though a soft crystal's error per GPa can be many times that; none of those tests used our PAW files with 4f in the core."}, "notes": ["With 4f held in the core, the band edges are those of the other electrons, and the real crystal may have a 4f level between them.", "The remaining notes are on the crystal's structure and ground state.", "Er is calculated as trivalent, with its 4f electrons held in the core, so their moment and levels are left out. Its PAW file is pslibrary's, regenerated with an added f projector that was set by agreement with VASP.", "The gap in r²SCAN is usually too narrow, but the 4f levels that are left out, above all Pr's and Tb's, can really lie inside a wide gap, and make the real one narrower still."], "caution": "Some of these results are doubtful; see the notes after them.", "structure": {"cell": {"a": 5.669, "c": 8.073}, "sites": [["Rb", "1a", 0, 0, 0], ["Rb", "2d", "1/3", "2/3", 0.2485], ["Er", "1b", 0, 0, 0.5], ["P", "2d", "1/3", "2/3", 0.7241], ["O", "2d", "1/3", "2/3", 0.9116], ["O", "6i", 0.1848, 0.8152, 0.6577]], "relaxed_in": "r²SCAN", "starting_structure": "a calculated one from the Open Quantum Materials Database"}, "values": {"gap_slope_with_pressure_meV_per_GPa": 122, "gap_slope_with_log_volume_eV": -6.67, "least_direct_gap_slope_with_log_volume_eV": -6.73, "hydrostatic_bulk_modulus_GPa": 54.8}, "ground_state": {"method": "r²SCAN", "program": "our DFT code", "energy_above_hull_meV_per_atom": 0, "band_gap_eV": 5.57, "magnetic_order_without_4f_moments": "none"}, "notes_on_the_results": {"notes": ["With 2% less and more volume (steps of 0.02 in ln V), and the shape and atoms relaxed, the pressure changes by +1.13 and −1.07 GPa, which is a bulk modulus of 54.8 GPa. Each 1% of volume changes a by 0.12% and c by 0.77%.", "The r²SCAN gap changes by +134 meV when squeezed and by −133 meV when stretched, so dE/d ln V is −6.67 eV and dE/dP is 121.5 meV per GPa.", "The least direct gap changes by +134 meV when squeezed and by −135 meV when stretched, so its dE/d ln V is −6.73 eV and its dE/dP is 122.7 meV per GPa.", "Its elastic constants didn't settle whether the structure is mechanically stable, and these results are for it with its symmetry kept."]}, "run_times": {"this_property": ["Our DFT code, r²SCAN relaxation in a fixed cell, 5 runs (14 atoms, 240 k-points): from 8 s (2 steps) to 14 s (5 steps) on 16 vCPUs (AMD EPYC), summing to 55 s.", "Our DFT code, r²SCAN single point with band energies, 3 runs (14 atoms, 48 k-points, bands at 37 k-points): 14 to 15 s each on 4 vCPUs (AMD EPYC), summing to 44 s.", "Together these used 18 vCPU-minutes."]}}